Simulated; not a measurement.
{"formula": "NaLi2YSb2", "space_group": "P-3m1", "property": "band gap", "method": {"name": "HSE06, without phonons or spin–orbit coupling, but for the values that name the coupling", "program": "dft", "known_error": "In our tests on 27 semiconductors to which it gave under 1 eV, HSE06 missed the measured gap by 0.2 eV on average."}, "notes": ["The change that spin–orbit coupling makes to the gap is from HSE06 made self-consistent with it.", "In our tests on 16 gaps under 4 eV, HSE06 with the coupling was 0.2 eV narrower than measured on average, and it can be 1 eV narrower in an ionic crystal."], "values": {"band_gap_eV": 0.36, "gap_type": "indirect", "valence_top_at": "Γ", "conduction_bottom_at": "L", "least_direct_gap_eV": 1.31, "least_direct_gap_at": "Γ", "band_gap_with_spin_orbit_eV": 0.22, "least_direct_gap_with_spin_orbit_eV": 1.16}, "structure": {"cell": {"a": 4.619, "c": 7.405}, "sites": [["Na", "1a", 0, 0, 0], ["Li", "2d", "1/3", "2/3", 0.1652], ["Y", "1b", 0, 0, 0.5], ["Sb", "2d", "1/3", "2/3", 0.7397]], "relaxed_in": "r²SCAN", "starting_structure": "a calculated one, made by putting other elements into a structure from the Materials Project or the Crystallography Open Database and relaxing it with the learned potential PET-OMat"}, "ground_state": {"method": "r²SCAN", "program": "dft", "energy_above_hull_meV_per_atom": 0, "band_gap_eV": 0.22, "band_gap_with_spin_orbit_eV": 0.09, "magnetic_order": "none"}, "run_times": {"this_property": ["HSE06 single point with band energies, 2 runs (6 atoms, bands at 1 k-point): 10 s (36 k-points) and 21 s (144 k-points) on 16 vCPUs (Intel Xeon).", "HSE06+SOC single point with band energies (6 atoms, 36 k-points, bands at 1 k-point): 39 s on 16 vCPUs (Intel Xeon).", "Together these used 19 vCPU-minutes."]}}